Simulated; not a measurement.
{"formula": "AgIrTe2", "space_group": "R-3m", "property": "refractive index and optical absorption", "method": {"name": "r²SCAN with spin–orbit coupling, by independent particles, with the shift that would give HSE06's gap without the coupling, and without excitons, local fields or phonons", "program": "dft", "known_error": "In our tests it missed 15 measured gaps of compounds of Tl, Pb or Bi by 0.4 eV on average, mostly too low, and eight refractive indices were 4% too high."}, "notes": ["Each transition is smeared by 0.1 eV, which limits how well an onset is placed.", "The onsets share the error of HSE06's gap. In our tests on nine compounds of Pd, Pt or Ir without moments, none an oxide, fluoride or chloride, HSE06 missed the measured gap by 0.3 eV on average, either way.", "The remaining notes are on the crystal's structure and ground state.", "r²SCAN+rVV10 puts Cu's and Ag's filled d levels too high, so such a compound's gap is typically 0.6 to 1.1 eV too narrow, and can close.", "With spin–orbit coupling a gap in r²SCAN+rVV10 is usually too narrow, so it needn't be nearer the real one than the gap without."], "values": {"refractive_index_at_long_wavelengths": 3.43, "electronic_permittivity": 11.7, "refractive_index_at_589_nm": 3.95, "refractive_index_at_589_nm_by_polarisation": {"across c": 4.1, "along c": 3.67}, "birefringence_at_long_wavelengths": 0.052, "birefringence_at_589_nm": 0.429, "abbe_number": null, "onset_of_direct_absorption_at_1_per_μm_eV": 1.47, "onset_above_band_gap_eV": 1.1, "onset_of_direct_absorption_at_10_per_μm_eV": 1.74, "direct_absorption_at_589_nm_per_μm": 21, "efficiency_of_an_ideal_solar_cell_0.5_μm_thick_by_direct_absorption_percent": 3.0}, "structure": {"cell": {"a": 3.979, "c": 23.842}, "sites": [["Ag", "3a", 0, 0, 0], ["Ir", "3b", 0, 0, 0.5], ["Te", "6c", 0, 0, 0.1111]], "relaxed_in": "r²SCAN+rVV10", "starting_structure": "a calculated one from the Alexandria database"}, "ground_state": {"method": "r²SCAN+rVV10", "program": "dft", "energy_above_hull_meV_per_atom": 154, "magnetic_order": "none"}, "notes_on_the_results": {"notes": ["Every transition is moved up by 0.51 eV, which without the coupling would make the least direct gap 1.67 eV, as in HSE06. The coupling narrows r²SCAN's least direct gap by 0.20 eV, to 0.95 eV, which the shift makes 1.47 eV. It narrows r²SCAN's band gap by 0.34 eV, and the same change turns the 0.70 eV in HSE06 into 0.36 eV.", "Up to 8 eV, the mean ε₂, smoothed by 0.1 eV, has a peak of 15 at 3.0 eV.", "Light of 589 nm lies above the direct gap, so the index there is the real part of a complex one, which we haven't tested and which can change fast with the wavelength. The mean index doesn't rise from 656 nm to 486, where it is 4.18 and 3.87, so it has no Abbe number.", "Sunlight (AM1.5G) offers 67.4 mA/cm² above the band gap of 0.36 eV, of which a film 500 nm thick on a mirror, with no reflection at its front, absorbs 30.0 by direct transitions. With only the radiative loss of a perfect absorber with that gap, a film's efficiency would be 3.0%. With so indirect a gap a real film also absorbs with a phonon's help, as silicon does, and could be far more efficient.", "Without the coupling, by the same functional and shift, absorption would reach 1 per μm at 1.67 eV, which is 0.97 eV above its band gap of 0.70 eV; at 589 nm the absorption would be 24 per μm and the index 3.97; a film's efficiency would be 8.7%."]}, "run_times": {"this_property": ["r²SCAN single point, 2 runs (4 atoms): 7 s (100 k-points) and 11 s (432 k-points) on 4 vCPUs (Intel Xeon).", "r²SCAN single point with band energies, 4 runs (4 atoms, 256 k-points): from 10 s (bands at 19 k-points) to 19 s (bands at 152 k-points) on 4 vCPUs (Intel Xeon), summing to 53 s.", "HSE06 single point with band energies (4 atoms, 196 k-points, bands at 3 k-points): 14 s on 16 vCPUs (AMD EPYC).", "HSE06 single point (4 atoms, 196 k-points): 8 s on 16 vCPUs (AMD EPYC).", "r²SCAN+SOC single point with band energies (4 atoms, 196 k-points, with a search for the band edges over many further k-points): 12 s on 16 vCPUs (AMD EPYC).", "r²SCAN+SOC single point with independent-particle optics (4 atoms, 392 k-points, 25,088-point k-mesh for the optics, 120 bands): 4.8 min on 16 vCPUs (AMD EPYC).", "r²SCAN single point with independent-particle optics (4 atoms, 392 k-points, 25,088-point k-mesh for the optics, 60 bands): 34 s on 16 vCPUs (AMD EPYC).", "r²SCAN single point with independent-particle optics (4 atoms, 392 k-points, 60 bands, k·p interpolation between the k-points): 49 s on 4 vCPUs (Intel Xeon).", "Together these used 1.7 vCPU-hours."]}}